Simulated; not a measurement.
{"step": "CH2OH* → CHOH* + H*", "face": "Mo(111)", "about": "Part of a network of reactions for the thermal atomic layer deposition of Mo on itself. The slab was cut from the crystal at rev-vdW-DF2's lattice (a = 3.149 Å), and is 9.7 Å thick, with its lowest 50% of atoms held. In rev-vdW-DF2 its surface energy is 8% above that of the lowest face that was tried, (110). In rev-vdW-DF2's tests of this slab with Cl, CO and an adatom, a finer k-mesh than the energies' moved an energy of adsorption by up to 0.03 eV (1.5%), a wider cell (where the site was the same) by 0.010 eV (0.6%), and more held layers by 0.06 eV (3.7%), where the percentages are of those energies' mean size.", "method": "Plane-wave PAW DFT in our DFT code. rev-vdW-DF2 made the structures and vibrations, from starts that learned potentials proposed, and r²SCAN+rVV10, optB88-vdW and RPBE are single points on those structures. optB88-vdW is close kin to rev-vdW-DF2, so their agreement shows little, and RPBE has no dispersion, so it binds large fragments too weakly. A star marks what is adsorbed. Each fragment is alone in its cell on a clean face, where a film that grows is crowded and rough. Energies are electronic, with no zero-point energy unless they say so. The slab is Mo84, with its lowest 42 atoms held, in a cell of 1.20 nm² by 25 Å, with a dipole correction. Its k-mesh is 2×2 shifted for structures and 3×3 shifted for energies, which are extrapolated from a Gaussian smearing of 0.2 eV. Each energy had a search for lower electronic states. rev-vdW-DF2's also tested for a magnet, and the other methods have spin only where it found one. Wavenumbers are with the slab held still, so by the reduced mass the stretch of a bond to one of its atoms is too low, by up to about half where that atom is much the lighter. Reactants and products are each at their lowest found, and apart, from runs that aren't among those timed here. Atoms count as bonded within 1.22 times the sum of their covalent radii plus 0.1 Å, and hollows of different stacking aren't told apart.", "search": "The learned potential PET-MAD began 18 scans and 40 guesses with the bonds half made, and refined the lowest, which it also tried at 24 other places. Another learned potential climbed from 32 copies of the lowest tops. DFT tried 4 of the lowest paths, and a lower one may exist. Moves between sites and conformers are taken to be faster than the step. One calculator jumped between all these structures, which is the likely cause of any warning on its trajectory's energy.", "known_errors": ["Against 15 barriers of small molecules on Ru, Rh, Ir and NiAl, derived from measurements (three are those of functionals that match molecular beams, one of them RPBE), the mean absolute error was 0.41 eV (46% of the mean size) in rev-vdW-DF2, 0.50 (55%) in r²SCAN+rVV10, 0.35 (39%) in optB88-vdW and 0.16 (18%) in RPBE. On average rev-vdW-DF2 put the 7 from the gas 0.56 eV (77%) too low, the 5 splittings on the surface 0.29 eV (31%) too low and the 3 recombinations 0.28 eV (22%) too high. In rev-vdW-DF2, 29 differences between them of over 0.2 eV (0.87 on average) were 58% off, and 86% had the right sign. So rev-vdW-DF2 missed our pass mark (0.2 eV and 25%, with differences under 50% off and 85% right in sign). RPBE met it. Trends between faces are barely tested. No measured case had a halogen, a precursor or a large ligand, or was on Mo or a silicide.", "A random 162 steps were searched again on PET-MAD alone, about three times as hard and from another seed. In rev-vdW-DF2 its top was over 0.1 eV lower (about 14% of a typical barrier) in 24, and that much higher in 11. Only 10 of the lower ones were converged saddles that lead to the products, and those were at most 0.5 eV lower.", "As a test of the program alone, VASP made r²SCAN+rVV10 single points on the same structures for 1099 steps of smaller fragments without spin. Its barriers differed from our DFT code's by a mean 0.004 eV (0.6% of their mean size), and by at most 0.03."], "outcome": "The top is a saddle that was converged on DFT's forces, with a negative curvature along its mode. DFT relaxations from its two sides gave the structures before and after it. Those could stop at 0.05 eV/Å, so either may be a shelf and no true minimum.", "top_above_the_reactants_eV": {"rev-vdW-DF2": 0.64, "r²SCAN+rVV10": 0.71, "optB88-vdW": 0.69, "RPBE": 0.67, "range": "0.07 eV, 10% of their mean size (0.07 eV without RPBE)"}, "reaction_energy_eV": {"rev-vdW-DF2": -0.02, "r²SCAN+rVV10": -0.01, "optB88-vdW": 0.0, "RPBE": 0.0, "range": "0.02 eV, of values near zero (0.02 eV without RPBE)", "signs": "too near zero to tell"}, "rates": {"about": "By transition-state theory, at kT/h over the highest in free energy of the top and the two sides, with no tunnelling, diffusion or count of equivalent paths. Where two fragments meet, a constant is per site, and is to be multiplied by both coverages. The adsorbate's atoms vibrate harmonically on a rigid slab, with imaginary modes and those under 50 cm⁻¹ raised to that, which understates the entropy of what is loosely bound.", "°C": [200, 300, 400], "forward": {"rev-vdW-DF2_zero_point_change_to_the_top_eV": -0.15, "rev-vdW-DF2_prefactor_over_the_top_at_300_°C_per_s": "6.8e+12", "log10_rate_constant_per_s": {"rev-vdW-DF2": [7.5, 8.5, 9.2], "r²SCAN+rVV10": [6.8, 7.9, 8.7], "optB88-vdW": [7.1, 8.1, 8.9], "RPBE": [7.3, 8.3, 9.0], "range": [0.7, 0.6, 0.5], "range_without_RPBE": [0.7, 0.6, 0.5]}}, "backward": {"rev-vdW-DF2_zero_point_change_to_the_top_eV": 0.0, "rev-vdW-DF2_prefactor_over_the_top_at_300_°C_per_s": "6.6e+12", "log10_rate_constant_per_s": {"rev-vdW-DF2": [5.7, 7.0, 7.9], "r²SCAN+rVV10": [5.2, 6.6, 7.5], "optB88-vdW": [5.5, 6.8, 7.7], "RPBE": [5.7, 7.0, 7.9], "range": [0.5, 0.4, 0.4], "range_without_RPBE": [0.5, 0.4, 0.4]}}}, "in_rev-vdW-DF2": {"apart": {"CH2OH*": "C to 2 Mo; O to 1 Mo", "CHOH*": "C to 3 Mo; O to 1 Mo", "H*": "H to 2 Mo"}, "along_the_path": {"before": {"eV_against_the_top_on_the_structures_mesh": -0.62, "parting_C1–H3_Å": 1.1, "bonded": "C to 2 Mo; O to 1 Mo"}, "top": {"eV_against_the_top_on_the_structures_mesh": 0.0, "parting_C1–H3_Å": 1.66, "bonded": "C to 2 Mo; H to 2 Mo; O to 1 Mo"}, "after": {"eV_against_the_top_on_the_structures_mesh": -0.44, "parting_C1–H3_Å": 2.81, "bonded": "C to 2 Mo; H to 3 Mo; O to 1 Mo"}}, "at_the_top": {"bonds_to_the_slab_Å": {"C1–Mo(s)": [2.17, 2.31], "H3–Mo(s)": [1.82, 2.16], "O4–Mo(s)": [2.35]}, "own_bonds_Å": {"C1–H2": 1.1, "C1–O4": 1.46, "O4–H5": 1.0}, "bader_charge_e": -0.82, "bader_charges_e": {"C1": -0.07, "H2": 0.04, "H3": -0.23, "O4": -1.08, "H5": 0.52}, "work_function_eV": {"clean": 4.27, "with_it": 4.26}, "d_band_centre_of_the_bonded_atoms_when_clean_eV": -0.12, "largest_move_of_a_slab_atom_Å": 0.14, "wavenumbers_cm-1": "861i 132 192 256 331 436 543 621 831 916 1117 1244 1556 2946 3147", "structure_Å": "C1 0.00 0.00 1.43; H2 0.58 0.26 2.34; H3 0.41 1.55 0.99; O4 -1.41 0.13 1.80; H5 -1.85 -0.68 1.41; Mo(s) 0.12 0.91 -0.69; Mo(s) 0.82 -1.51 0.10; Mo(s) 1.78 2.91 0.03; Mo(s) -2.46 1.34 0.08"}}, "run_times": ["a search for a fragment's poses with the learned potential PET-MAD (89 atoms): 206 s on 16 vCPUs (Intel Xeon).", "a search for a step's saddles with the learned potential PET-MAD (89 atoms): 1,024 s on 16 vCPUs (Intel Xeon).", "rev-vdW-DF2 search for a saddle and its ends in our DFT code, with the learned potential PET-MAD choosing the steps, 2 runs (89 atoms): 1,198 to 3,065 s each on 16 vCPUs (Intel Xeon).", "rev-vdW-DF2 relaxation of a slab in our DFT code (84 atoms): 71 s on 16 vCPUs (Intel Xeon).", "rev-vdW-DF2 single point on a slab in our DFT code, with a search for lower electronic states, 3 runs (84 to 89 atoms): 55 to 929 s each on 16 vCPUs (AMD EPYC, Intel Xeon).", "r²SCAN+rVV10 single point on a slab in our DFT code, with a search for lower electronic states, 2 runs (84 to 89 atoms): 183 to 228 s each on 16 vCPUs (AMD EPYC).", "optB88-vdW single point on a slab in our DFT code, with a search for lower electronic states, 2 runs (84 to 89 atoms): 81 to 233 s each on 16 vCPUs (Intel Xeon).", "RPBE single point on a slab in our DFT code, with a search for lower electronic states, 2 runs (84 to 89 atoms): 82 to 168 s each on 16 vCPUs (AMD EPYC, Intel Xeon).", "searches for saddles and their ends with a learned potential, and not DFT (89 atoms): 20 s on one shared H100.", "rev-vdW-DF2 force constants of an adsorbate by finite differences in our DFT code (89 atoms): 630 s on 16 vCPUs (AMD EPYC)."]}